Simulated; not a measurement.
{"formula": "In3AlAs4", "space_group": "P-43m", "property": "a dopant's or impurity's charge states, levels and formation energy", "of": {"defect": "P on Al's site"}, "series": ["Guests on Al's site in In3AlAs4 (P-43m)", "P on Al's site in different crystals"], "results": {"r²SCAN+rVV10": {"method": {"name": "r²SCAN+rVV10 supercell at one k-point, searched from several starting structures in PBEsol, corrected for its size, and set against HSE06's band edges, with the energies of the states that are stable or nearly so from a larger supercell of 96 atoms at four k-points", "program": "VASP 6.6.1 for the supercells and the alignment of the band edges, and our DFT code for the host's permittivities, gap in HSE06 and competing phases, with our own scripts for the search, the relaxations and the size correction", "known_error": "As it's run here, against 16 measured levels of s and p elements on a site (12 in Si or Ge), this method was 0.09 eV off on average, or 7% of the gap (34% at worst), where guessing mid-gap is 31% off. That passed our mark. It gave no value for 2 more. The tests of the method as it's run here weren't blind: the calculation, and our rules for which values count, were refined after results on those cases had been seen, though nothing was fitted to them. Formation energies were checked only for 8 interstitial 3d metals in Si, and were 0.43 eV (16%) from measured ones on average, and mostly too low.", "formation_energies": "They are VASP's, all lowered by 0.02 eV, which is our DFT code's difference from it on single points at a charge of +2, each with its own elements. That is because VASP's PAW files here are lighter."}, "values": {"host_band_gap_in_HSE06_eV": 1.04, "stable_charges": [2, 1, 0], "transition_levels": [{"charges": "+2/+1", "above_valence_band_eV": 0.58, "below_conduction_band_eV": 0.45}, {"charges": "+1/0", "above_valence_band_eV": 0.89, "below_conduction_band_eV": 0.15}], "formation_energy_with_fermi_level_at_valence_band_top_eV": {"+2": 0.68, "+1": 1.26, "0": 2.15, "-1": 3.65}, "formation_energy_with_fermi_level_in_mid_gap_eV": 1.71, "growth_for_these_energies": {"favours_the_defect": "most", "chemical_potentials_from_elements_at_0_K_eV": {"P": -0.24, "Al": -1.22}, "in_equilibrium_with": ["the phases into which the crystal would decompose, in its place", "elemental As", "solid AlAs from the Materials Project", "solid AlP from the Materials Project"]}, "unpaired_electrons": {"+2": 0, "+1": 1, "0": 0}}, "bader_charges": {"method": "Bader's partition of r²SCAN+rVV10's density in our DFT code, on VASP's structures and spins, in units of e. They are usually much smaller than formal charges.", "by_the_cell's_charge": {"+2": {"guest": -0.07, "atom_that_it_replaces": 2.08, "nearest_neighbours": [{"element": "As", "count": 4, "mean_charge": -0.47, "in_the_perfect_crystal": -1.15}]}, "+1": {"guest": 0.02, "atom_that_it_replaces": 2.08, "nearest_neighbours": [{"element": "As", "count": 4, "mean_charge": -0.56, "in_the_perfect_crystal": -1.15}]}, "0": {"guest": -0.13, "atom_that_it_replaces": 2.08, "nearest_neighbours": [{"element": "As", "count": 3, "mean_charge": -0.54, "in_the_perfect_crystal": -1.15}]}}}, "second_code": {"method": "Our DFT code repeated the stable states in r²SCAN+rVV10 as single points on VASP's structures and spins, with its own PAW files and its own energies of the elements. It then searched each for a lower electronic state, with the spin free and the atoms held. The structures, the band edges, any change in a larger supercell and any hydrogen-like estimate are taken from the first calculation, so those aren't checked.", "levels_above_valence_band": {"(+2/+1)": {"VASP_eV": 0.58, "dft_eV": 0.6, "difference_as_percent_of_the_gap": 1.3}, "(+1/0)": {"VASP_eV": 0.89, "dft_eV": 0.88, "difference_as_percent_of_the_gap": -0.4}}, "formation_energy_from_the_elements_in_mid_gap": {"VASP_eV": 2.71, "dft_eV": 2.69, "difference_as_percent": -0.8}, "search_by_charge": {"+2": "It found no state more than 0.05 eV lower.", "+1": "It found no state more than 0.05 eV lower.", "0": "It found no state more than 0.05 eV lower."}}, "g0w0": {"method": "Our DFT code ran G₀W₀ from r²SCAN, without spin–orbit coupling, on the host's own cell, with a k-mesh of 3×3×3, and on the defect's closed shells, with the supercell's 48 sites and one k-point. A closed shell's quasiparticle gives the level with the atoms held, and our own code corrects that for the cell's size, taking its charge as a point. VASP's energy of the relaxation that follows is added where an electron leaves, and subtracted where one arrives. A level that takes several electrons at once is the mean of its steps. These levels weren't converged in the cell's size or checked against measurements, and a d or f level can depend strongly on the functional from which G₀W₀ starts.", "host's_gap_eV": 1.07, "levels": {"(+2/+1)": {"r²SCAN+rVV10's_level_as_percent_of_HSE06's_gap": 56, "G₀W₀'s_level_above_its_valence_band_eV": 0.72, "as_percent_of_its_gap": 68, "steps": [{"from_charge": 2, "to_charge": 1, "G₀W₀'s_level_with_the_atoms_held_eV": 1.01, "r²SCAN+rVV10's_relaxation_energy_eV": 0.2, "change_in_a_larger_supercell_eV": -0.08}]}}}}, "HSE06": {"method": {"name": "HSE06 supercell at one k-point, with the atoms relaxed from where r²SCAN+rVV10 left them after a search in PBEsol, and corrected for its size, with r²SCAN+rVV10's changes of energy in a larger supercell of 96 atoms at four k-points", "program": "Our DFT code, after the semilocal runs in VASP 6.6.1, with our own scripts for the search, the relaxations and the size correction", "known_error": "As it's run here, against 18 measured levels of s and p elements on a site (13 in Si or Ge), this method was 0.08 eV off on average, or 9% of the gap (36% at worst), and mostly too high, where guessing mid-gap is 32% off. That passed our mark. The tests of the method as it's run here weren't blind: the calculation, and our rules for which values count, were refined after results on those cases had been seen, though nothing was fitted to them."}, "values": {"host_band_gap_eV": 1.04, "stable_charges": [2, 1, 0], "transition_levels": [{"charges": "+2/+1", "above_valence_band_eV": 0.71, "below_conduction_band_eV": 0.33}, {"charges": "+1/0", "above_valence_band_eV": 0.92, "below_conduction_band_eV": 0.12}], "capture_of_a_carrier": {"check_of_the_relaxation_energy": {"method": "r²SCAN+rVV10 in VASP, on its own structures, corrected for each cell's size", "in_the_first_supercell_at_one_k_point_eV": 0.18, "in_96_atoms_with_four_k_points_eV": 0.2}, "charge_before": 1, "captures": "hole", "zero_phonon_line_eV": 0.71, "relaxation_energy_eV": 0.22, "mean_phonon_energy_meV": 22, "huang_rhys_factor": 10.1, "classical_barrier_to_nonradiative_capture_eV": 0.26, "emission_peak_if_radiative_eV": 0.48, "emission_width_at_300_K_eV": 0.26}}}, "DD-RSH-CAM": {"method": {"name": "DD-RSH-CAM supercell at one k-point, with the atoms relaxed from where r²SCAN+rVV10 left them after a search in PBEsol, and corrected for its size, with r²SCAN+rVV10's changes of energy in a larger supercell of 96 atoms at four k-points", "program": "Our DFT code, after the semilocal runs in VASP 6.6.1, with our own scripts for the search, the relaxations and the size correction", "known_error": "As it's run here, against 16 measured levels of s and p elements on a site (13 in Si or Ge), this method was 0.10 eV off on average, or 10% of the gap (42% at worst), and mostly too high, where guessing mid-gap is 31% off. That passed our mark. It gave no value for 2 more. The tests of the method as it's run here weren't blind: the calculation, and our rules for which values count, were refined after results on those cases had been seen, though nothing was fitted to them."}, "values": {"host_band_gap_eV": 1.15, "stable_charges": [2, 1, 0], "transition_levels": [{"charges": "+2/+1", "above_valence_band_eV": 0.71, "below_conduction_band_eV": 0.45}, {"charges": "+1/0", "above_valence_band_eV": 0.96, "below_conduction_band_eV": 0.19}], "capture_of_a_carrier": {"check_of_the_relaxation_energy": {"method": "r²SCAN+rVV10 in VASP, on its own structures, corrected for each cell's size", "in_the_first_supercell_at_one_k_point_eV": 0.18, "in_96_atoms_with_four_k_points_eV": 0.2}, "charge_before": 1, "captures": "hole", "zero_phonon_line_eV": 0.71, "relaxation_energy_eV": 0.23, "mean_phonon_energy_meV": 22, "huang_rhys_factor": 10.4, "classical_barrier_to_nonradiative_capture_eV": 0.25, "emission_peak_if_radiative_eV": 0.48, "emission_width_at_300_K_eV": 0.26}}}}, "formation_energy_from_the_elements_in_mid_gap": {"about": "The guest comes from its element at 0 K, and any atom that it replaces returns to its own, so no compound limits their chemical potentials. The Fermi level is in the middle of HSE06's gap, and each method has its own lowest charge there. The elements have r²SCAN's structures and magnetic orders in each method, but for weak moments and moves worth under 0.05 eV, and any change that r²SCAN found in a larger supercell is added in each. Unless it's noted otherwise, the r²SCAN and rev-vdW-DF2 values are VASP's, shifted by our DFT code's difference from it on single points in r²SCAN. The HSE06 value comes from the same code and supercells as its levels, with no dispersion forces. The rev-vdW-DF2 value comes from single points in VASP on r²SCAN's structures and spins, at each charge within 0.5 eV of the lowest in r²SCAN. HSE06's and rev-vdW-DF2's formation energies haven't been checked against measurements.", "r²SCAN+rVV10": {"program": "VASP, shifted towards our DFT code", "charge": 2, "energy_eV": 2.69}, "HSE06": {"program": "our DFT code", "charge": 2, "energy_eV": 2.63, "by_charge_with_fermi_level_at_valence_band_top_eV": {"+2": 1.6, "+1": 2.31, "0": 3.23}}, "rev-vdW-DF2": {"program": "VASP, shifted towards our DFT code", "charge": 2, "energy_eV": 2.36}, "agreement": {"on_the_sign": "they agree", "spread_eV": 0.33, "spread_as_percent_of_the_mean_size": 13}}, "explaining_quantities": {"about": "These are for the first supercell, and the charges that came out stable, except those whose energy is only an estimate. Each functional relaxes from the last one's structure, and stops once it's predicted to gain under 8 meV more (16 in r²SCAN, after its first step), so distances may be a few hundredths of an Å off its own minimum, or still the last one's. One k-point can split bonds that should be equal, by as much as 6% for a soft centre in a narrow gap, and so a splitting of that size doesn't show a real distortion. A guest's move off its site may be false too. Orbitals are Kohn–Sham ones at the supercell's one k-point, which misses the band edges, and count from that functional's own valence-band top with no correction for the cell's charge, so they aren't transition levels. The nearest atoms needn't all be bonded.", "host_band_edges_on_r²SCAN+rVV10's_structure_with_the_mean_potentials_aligned": {"r²SCAN+rVV10": {"valence_band_top_eV": 0.0, "conduction_band_bottom_eV": 0.74}, "HSE06": {"valence_band_top_eV": -0.17, "conduction_band_bottom_eV": 0.87}}, "host_static_permittivity_in_r²SCAN_principal_values": [13.6, 13.6, 13.6], "r²SCAN+rVV10": {"moments_and_shares": "within VASP's atomic spheres", "nearest_atoms_of_the_replaced_atom_Å": {"As": [2.48, 2.48, 2.48, 2.48]}, "by_charge": {"+2": {"no_atom_moved_in_this_functional": true, "nearest_atoms_Å": {"As": [2.37, 2.38, 2.38, 2.38]}, "guest_off_its_site_Å": 0.01, "largest_move_of_a_host_atom_Å": 0.11, "the_cell's_moment_μB": 0, "highest_filled_orbital": {"eV": -0.56, "percent_on_the_guest": 0}, "lowest_empty_orbital": {"eV": 0.93, "percent_on_the_guest": 20}}, "+1": {"no_atom_moved_in_this_functional": true, "nearest_atoms_Å": {"As": [2.44, 2.45, 2.46, 2.46]}, "guest_off_its_site_Å": 0.0, "largest_move_of_a_host_atom_Å": 0.06, "the_cell's_moment_μB": 1, "moment_on_the_guest_μB": 0.1, "highest_filled_orbital": {"eV": 0.67, "percent_on_the_guest": 19}, "lowest_empty_orbital": {"eV": 1.0, "percent_on_the_guest": 19}}, "0": {"nearest_atoms_Å": {"As": [2.37, 2.37, 2.37], "In": [3.24]}, "guest_off_its_site_Å": 1.39, "largest_move_of_a_host_atom_Å": 0.22, "the_cell's_moment_μB": 0, "highest_filled_orbital": {"eV": -0.3, "percent_on_the_guest": 2}, "lowest_empty_orbital": {"eV": 1.48, "percent_on_the_guest": 26}}}}, "HSE06": {"moments_and_shares": "Hirshfeld's and Voronoi's, in our DFT code", "nearest_atoms_of_the_replaced_atom_Å": {"As": [2.48, 2.48, 2.48, 2.48]}, "by_charge": {"+2": {"nearest_atoms_Å": {"As": [2.37, 2.37, 2.37, 2.38]}, "guest_off_its_site_Å": 0.01, "largest_move_of_a_host_atom_Å": 0.11, "the_cell's_moment_μB": 0, "highest_filled_orbital": {"eV": -0.61, "percent_on_the_guest": 0}, "lowest_empty_orbital": {"eV": 1.37, "percent_on_the_guest": 12}}, "+1": {"no_atom_moved_in_this_functional": true, "nearest_atoms_Å": {"As": [2.44, 2.45, 2.46, 2.46]}, "guest_off_its_site_Å": 0.0, "largest_move_of_a_host_atom_Å": 0.06, "the_cell's_moment_μB": 1, "moment_on_the_guest_μB": 0.1, "highest_filled_orbital": {"eV": 0.78, "percent_on_the_guest": 12}, "lowest_empty_orbital": {"eV": 1.38, "percent_on_the_guest": 12}}, "0": {"nearest_atoms_Å": {"As": [2.36, 2.37, 2.37], "In": [3.24]}, "guest_off_its_site_Å": 1.38, "largest_move_of_a_host_atom_Å": 0.23, "the_cell's_moment_μB": 0, "highest_filled_orbital": {"eV": -0.38, "percent_on_the_guest": 9}, "lowest_empty_orbital": {"eV": 1.89, "percent_on_the_guest": 19}}}}, "DD-RSH-CAM": {"moments_and_shares": "Hirshfeld's and Voronoi's, in our DFT code", "nearest_atoms_of_the_replaced_atom_Å": {"As": [2.48, 2.48, 2.48, 2.48]}, "by_charge": {"+2": {"nearest_atoms_Å": {"As": [2.36, 2.37, 2.37, 2.37]}, "guest_off_its_site_Å": 0.01, "largest_move_of_a_host_atom_Å": 0.12, "the_cell's_moment_μB": 0, "highest_filled_orbital": {"eV": -0.59, "percent_on_the_guest": 0}, "lowest_empty_orbital": {"eV": 1.39, "percent_on_the_guest": 12}}, "+1": {"no_atom_moved_in_this_functional": true, "nearest_atoms_Å": {"As": [2.44, 2.45, 2.46, 2.46]}, "guest_off_its_site_Å": 0.0, "largest_move_of_a_host_atom_Å": 0.06, "the_cell's_moment_μB": 1, "moment_on_the_guest_μB": 0.1, "highest_filled_orbital": {"eV": 0.74, "percent_on_the_guest": 12}, "lowest_empty_orbital": {"eV": 1.4, "percent_on_the_guest": 12}}, "0": {"nearest_atoms_Å": {"As": [2.36, 2.36, 2.36], "In": [3.23]}, "guest_off_its_site_Å": 1.39, "largest_move_of_a_host_atom_Å": 0.27, "the_cell's_moment_μB": 0, "highest_filled_orbital": {"eV": -0.38, "percent_on_the_guest": 1}, "lowest_empty_orbital": {"eV": 1.93, "percent_on_the_guest": 19}}}}}, "structure": {"host": {"relaxed_in": "r²SCAN+rVV10", "relaxed_by": "our DFT code", "cell": {"a": 5.973}, "sites": [["In", "3c", 0, 0.5, 0.5], ["Al", "1a", 0, 0, 0], ["As", "4e", 0.2392, 0.2392, 0.2392]], "starting_structure": "an ordered model of a disordered alloy, made by putting other elements into a structure from the Materials Project or the Crystallography Open Database and relaxing it with the learned potential PET-OMat"}, "defect_in_r²SCAN+rVV10": {"supercell_vectors_Å": [[-5.973, -5.973, 5.973], [-5.973, 5.973, 5.973], [-5.973, 0.0, -11.945]], "the_16_nearest_atoms_from_the_guest_by_charge_Å": {"+2": [["As", -1.37, -1.36, 1.37], ["As", 1.38, 1.37, 1.37], ["As", -1.37, 1.37, -1.38], ["As", 1.38, -1.37, -1.38], ["In", 0.09, -2.97, 2.97], ["In", -0.08, -2.97, -2.97], ["In", -2.98, -2.97, -0.08], ["In", 2.99, -2.97, 0.07], ["In", 3.0, 2.97, -0.06], ["In", -3.0, 2.97, 0.06], ["In", -0.05, 2.98, 2.98], ["In", 0.06, 2.98, -2.99], ["In", -2.98, 0.08, 3.0], ["In", -2.99, -0.07, -2.99], ["In", 3.0, -0.07, 2.99], ["In", 2.99, 0.07, -3.0]], "+1": [["As", -1.4, -1.42, 1.41], ["As", 1.41, -1.42, -1.42], ["As", -1.43, 1.4, -1.43], ["As", 1.43, 1.41, 1.43], ["In", 0.06, -2.98, 2.98], ["In", -2.98, 0.04, 2.98], ["In", 2.99, 2.97, -0.03], ["In", -2.99, -2.98, -0.05], ["In", -2.99, 2.98, 0.02], ["In", 0.03, 2.98, -2.99], ["In", 2.99, -2.98, 0.04], ["In", -0.02, 2.99, 2.99], ["In", -0.05, -2.98, -3.0], ["In", 2.99, 0.03, -2.99], ["In", 3.01, -0.03, 3.0], ["In", -3.01, -0.03, -3.01]], "0": [["As", -0.61, -0.62, 2.21], ["As", -0.61, 2.21, -0.62], ["As", 2.2, -0.63, -0.62], ["In", -2.21, -2.22, 0.82], ["In", 0.82, -2.22, -2.22], ["In", -2.22, 0.83, -2.23], ["As", 2.11, 2.1, 2.11], ["As", -3.72, -0.64, -0.64], ["As", -0.64, -0.64, -3.74], ["As", -0.63, -3.75, -0.63], ["In", -2.17, 3.77, 0.88], ["In", 0.9, 3.78, -2.18], ["In", 0.9, -2.18, 3.79], ["In", 3.79, -2.18, 0.89], ["In", -2.16, 0.86, 3.81], ["In", 3.81, 0.86, -2.17]]}}}, "notes": {"on all the methods": ["Charges from +2 to −2 were calculated, in a supercell of 48 atoms whose images lie 10.3 Å apart. There, at one mean-value k-point, away from Γ, VASP relaxed 60 defect structures with PBEsol, and then, with r²SCAN+rVV10, the best at each charge that the defect held. A relaxation stops, often at its first step in the second functional, once it is predicted to gain under 4 meV more in the first or 8 meV in the second (16 after its first step), and that gain is counted. One that runs out of steps may have up to 50 meV left. The size correction (after Kumagai and Oba) uses a static permittivity of 13.6. Of the structures in PBEsol, 32 began from random distortions, at charges of +2, +1, 0 and −1. Where PBEsol left other forms near the best there, the lowest few were relaxed in r²SCAN+rVV10 too. Last, seven in PBEsol began from the best structure of a nearby charge. That stage found no clearly lower state that is counted.", "Only the nearest neighbours are listed, so longer bonds may be left out.", "Every value leaves out spin–orbit coupling, which in r²SCAN+rVV10 narrows the host's gap by 0.10 eV (14%).", "The host was relaxed with its symmetry kept. On a coarser k-mesh that both codes took, VASP's gap with the supercell's PAW files differs from our DFT code's in HSE06 by −0.013 eV (−1.3%), and in DD-RSH-CAM by −0.074 eV (−6.4%). The conduction-band bottom is set by our DFT code's gap, so depths below it from VASP's cells would change by as much against VASP's own.", "DD-RSH-CAM's share of exact exchange comes from the electronic permittivity in r²SCAN, and wasn't made self-consistent. Fitted to the screening in the random-phase approximation on r²SCAN's bands, its inverse range is 1.17 Å⁻¹.", "The search can still miss a lower structure. In 91 settled defects of a random sample, twelve further random starting structures at each charge that they held lowered the least energy at some Fermi level by over 0.1 eV in 11, in r²SCAN's first supercell. The median of those falls was 0.4 eV (17% of the gap), and the largest 1.9 eV. Counting unstable charges too, 27 of 424 states fell by over 0.1 eV. This record's values include no such further random structures.", "To scale any error here, 0.1 eV is 9.6% of this crystal's gap in HSE06. The tests and other runs of ours that the methods' notes cite mostly used earlier builds of the programs."], "on r²SCAN+rVV10": ["Aligned by the mean electrostatic potential, HSE06's valence-band top lies 0.17 eV below r²SCAN+rVV10's, and its conduction-band bottom 0.13 eV above r²SCAN+rVV10's, whose gap is 0.74 eV with the supercell's settings. Unless it is said below, a deep level stays put while those edges move, so its depth changes by that edge's shift.", "With r²SCAN+rVV10, VASP also relaxed the states that are stable or nearly so in a larger supercell, of 96 atoms whose images lie 14.6 Å apart, and corrected them likewise. That changed their energies by +0.02 eV at +2, −0.05 eV at +1 and −0.05 eV at 0. In that cell they and the perfect crystal were last relaxed with four k-points in place of one, which by itself changed their energies by up to 0.03 eV. The results include those changes, while the structures and the relaxation that follows a capture are the first cell's. Any other charge takes the change of the nearest one that was repeated. Counting from the valence-band top, the first cell alone gave (+2/+1) at 0.66 eV; (+1/0) at 0.88 eV.", "No negative state was found to be stable in the gap (though the crossing (0/−1) lies only 0.46 eV inside the conduction band).", "At a charge of +2, it has 4 As at 2.38 Å, where Al had 4 As at 2.47 Å. At a charge of +1, with one unpaired electron and 76% of the atoms' spin on one P and four As, it has 4 As at 2.45 Å, where Al had 4 As at 2.47 Å. At a charge of 0, it has 3 As at 2.37 Å, where Al had 4 As at 2.47 Å (of which 1 As is now 3.65 Å away), and lies 1.4 Å off the site.", "These energies put the crystal 8 meV per atom above its competing phases of other formulas, which is within the functional's error, so it is taken as level with them, which narrows the chemical potentials' range or fixes them.", "At a charge of +1 the defect can capture a hole from the valence-band top, which frees 0.58 eV. The atoms then move, by 2.3 amu^½ Å in mass-weighted distance, and give 0.18 eV to phonons, so the emission peaks at 0.40 eV. Of that relaxation, 0.03 eV is the correction for the cell's size, mostly for the ions' polarisation beyond it. The motion and its forces are only those within the cell. By the forces that set off that motion, the phonons' mean energy is 22 meV, and so the Huang–Rhys factor is 8.3. That makes the band 0.15 eV wide at half its height in the cold, and 0.23 eV at 300 K. The two states' parabolas cross 0.23 eV up, which is the classical barrier to capture without light. Any error in HSE06's gap passes into these energies. Stiff modes rule the phonons' mean energy, so the Huang–Rhys factor is a lower bound. In our tests of an earlier version of this method in GaN, emission peaks were 0.15 to 0.9 eV too low, or 4 to 26% of its gap.", "With the Fermi level at the valence-band top, the formation energy is 5.55 eV at a charge of −2. By these runs that charge is never stable, and in a larger cell the defect may not keep it.", "The chemical potentials rest on energies at 0 K in r²SCAN+rVV10, by our DFT code, of the elements, the host and any competing phases, each relaxed within its symmetry and searched for lower magnetic states in small cells. Those phases were picked from lists of known and predicted crystals by earlier calculations and learned potentials' estimates, so one may have been missed. Unmeasured cells that seem to be only the host with a little of the guest weren't counted."], "on HSE06": ["Our DFT code then relaxed the perfect cell and five of the defect's structures in HSE06, on the same lattice but without dispersion forces. The perfect cell's atoms hardly moved. The valence-band top and the gap of 1.04 eV are HSE06's by our DFT code for the crystal's own cell, whose atoms were relaxed likewise, but on a k-mesh and with its symmetry kept. That hardly changed the gap.", "At each structure's end our DFT code searched for a lower electronic state, with the net spin free. The atoms were held in that search, so it can miss a state that is lower only once they have moved. For the states that count it found none more than 0.03 eV lower.", "With r²SCAN+rVV10, VASP also relaxed the states that are stable or nearly so in a larger supercell, of 96 atoms whose images lie 14.6 Å apart, and corrected them likewise. That changed their energies by +0.02 eV at +2, −0.05 eV at +1 and −0.05 eV at 0. In that cell they and the perfect crystal were last relaxed with four k-points in place of one, which by itself changed their energies by up to 0.03 eV. HSE06 wasn't run in that cell, and its energies at those charges are given the same changes. Any other charge takes the change of the nearest one that was repeated.", "As the Fermi level rises through the gap, the defect's charge goes from +2 to +1, then 0. (+2/+1) lies 0.71 eV above the valence-band top and 0.33 eV below the conduction-band bottom. (+1/0) lies 0.92 eV above the valence-band top and 0.12 eV below the conduction-band bottom. No negative state was found to be stable in the gap.", "Counting from the valence-band top, the study from r²SCAN+rVV10's energies, in the same gap, has (+2/+1) at 0.58 eV; (+1/0) at 0.89 eV.", "At a charge of +2, it has 4 As at 2.37 Å, where Al had 4 As at 2.47 Å. At a charge of +1, with one unpaired electron and 63% of the atoms' spin on four As and one P, it has 4 As at 2.45 Å, where Al had 4 As at 2.47 Å. At a charge of 0, it has 3 As at 2.37 Å, where Al had 4 As at 2.47 Å (of which 1 As is now 3.62 Å away), and lies 1.4 Å off the site.", "The defect's own relaxation in HSE06 gained 0.00 eV at +2, 0.00 eV at +1, 0.01 eV at 0, 0.01 eV at −1 and 0.18 eV at −2.", "At a charge of +1 the defect can capture a hole from the valence-band top, which frees 0.71 eV. The atoms then move, by 2.1 amu^½ Å in mass-weighted distance, and give 0.22 eV to phonons, so the emission peaks at 0.48 eV. Of that relaxation, 0.05 eV is the correction for the cell's size, mostly for the ions' polarisation beyond it. The motion and its forces are only those within the cell. By the forces that set off that motion, the phonons' mean energy is 22 meV, and so the Huang–Rhys factor is 10. That makes the band 0.17 eV wide at half its height in the cold, and 0.26 eV at 300 K. The two states' parabolas cross 0.26 eV up, which is the classical barrier to capture without light. Any error in HSE06's gap passes into these energies. Stiff modes rule the phonons' mean energy, so the Huang–Rhys factor is a lower bound. This hybrid's light, as it's calculated here, wasn't checked against measurement.", "The charge +1 is stable by only 0.11 eV, which is within this method's error, so it may not be stable at all."], "on DD-RSH-CAM": ["Our DFT code then relaxed the perfect cell and five of the defect's structures in DD-RSH-CAM, on the same lattice but without dispersion forces. The perfect cell's atoms hardly moved. The valence-band top and the gap of 1.15 eV are DD-RSH-CAM's by our DFT code for the crystal's own cell, whose atoms were relaxed likewise, but on a k-mesh and with its symmetry kept. That hardly changed the gap. DD-RSH-CAM's share of exact exchange falls from 100% at short range to 9% at long range, which is the inverse of the crystal's electronic permittivity, and is half way between at 0.4 Å.", "At each structure's end our DFT code searched for a lower electronic state, with the net spin free. The atoms were held in that search, so it can miss a state that is lower only once they have moved. For the states that count it found none more than 0.03 eV lower.", "With r²SCAN+rVV10, VASP also relaxed the states that are stable or nearly so in a larger supercell, of 96 atoms whose images lie 14.6 Å apart, and corrected them likewise. That changed their energies by +0.02 eV at +2, −0.05 eV at +1 and −0.05 eV at 0. In that cell they and the perfect crystal were last relaxed with four k-points in place of one, which by itself changed their energies by up to 0.03 eV. DD-RSH-CAM wasn't run in that cell, and its energies at those charges are given the same changes. Any other charge takes the change of the nearest one that was repeated.", "As the Fermi level rises through the gap, the defect's charge goes from +2 to +1, then 0. (+2/+1) lies 0.71 eV above the valence-band top and 0.45 eV below the conduction-band bottom. (+1/0) lies 0.96 eV above the valence-band top and 0.19 eV below the conduction-band bottom. No negative state was found to be stable in the gap (though the crossing (0/−1) lies only 0.48 eV inside the conduction band).", "Counting from the valence-band top, the study from r²SCAN+rVV10's energies, in HSE06's gap of 1.0 eV, has (+2/+1) at 0.58 eV; (+1/0) at 0.89 eV. That puts (+2/+1) 0.45 eV and (+1/0) 0.15 eV below HSE06's conduction-band bottom.", "At a charge of +2, it has 4 As at 2.37 Å, where Al had 4 As at 2.47 Å. At a charge of +1, with one unpaired electron and 63% of the atoms' spin on four As and one P, it has 4 As at 2.45 Å, where Al had 4 As at 2.47 Å. At a charge of 0, it has 3 As at 2.36 Å, where Al had 4 As at 2.47 Å (of which 1 As is now 3.59 Å away), and lies 1.4 Å off the site.", "The defect's own relaxation in DD-RSH-CAM gained 0.01 eV at +2, 0.00 eV at +1, 0.01 eV at 0, 0.01 eV at −1 and 0.02 eV at −2.", "At a charge of +1 the defect can capture a hole from the valence-band top, which frees 0.71 eV. The atoms then move, by 2.2 amu^½ Å in mass-weighted distance, and give 0.23 eV to phonons, so the emission peaks at 0.48 eV. Of that relaxation, 0.04 eV is the correction for the cell's size, mostly for the ions' polarisation beyond it. The motion and its forces are only those within the cell. By the forces that set off that motion, the phonons' mean energy is 22 meV, and so the Huang–Rhys factor is 10. That makes the band 0.17 eV wide at half its height in the cold, and 0.26 eV at 300 K. The two states' parabolas cross 0.25 eV up, which is the classical barrier to capture without light. Any error in DD-RSH-CAM's gap passes into these energies. Stiff modes rule the phonons' mean energy, so the Huang–Rhys factor is a lower bound. This hybrid's light, as it's calculated here, wasn't checked against measurement."]}, "run_times": ["HSE06 single point, with a search for lower states, in our DFT code, 2 runs (48 atoms): 138 to 216 s each on 8 vCPUs (AMD EPYC, Intel Xeon).", "HSE06 relaxation, with a search for lower states, in our DFT code, 6 runs (48 atoms): 60 to 885 s each on 8 vCPUs (AMD EPYC, Intel Xeon).", "HSE06 band edges of the host in our DFT code (8 atoms): 7 s on 16 vCPUs (AMD EPYC).", "HSE06 relaxation of the host's own cell in our DFT code (8 atoms): 22 s on 8 vCPUs (Intel Xeon).", "HSE06 band edges of the host in our DFT code (8 atoms): 18 s on 8 vCPUs (AMD EPYC).", "DD-RSH-CAM single point, with a search for lower states, in our DFT code, 2 runs (48 atoms): 94 to 179 s each on 8 vCPUs (AMD EPYC).", "DD-RSH-CAM relaxation, with a search for lower states, in our DFT code, 6 runs (48 atoms): 82 to 895 s each on 8 vCPUs (AMD EPYC, Intel Xeon).", "DD-RSH-CAM band edges of the host in our DFT code (8 atoms): 8 s on 16 vCPUs (AMD EPYC).", "DD-RSH-CAM relaxation of the host's own cell in our DFT code (8 atoms): 57 s on 8 vCPUs (Intel Xeon).", "DD-RSH-CAM band edges of the host in our DFT code (8 atoms): 63 s on 8 vCPUs (Intel Xeon).", "HSE06 single point of a reference in our DFT code, 2 runs (1 to 4 atoms): 9 to 11 s each on 8 vCPUs (AMD EPYC).", "r²SCAN+rVV10 single point, with a search for lower states, in our DFT code, 4 runs (48 atoms): 31 to 140 s each on 8 vCPUs (AMD EPYC, Intel Xeon).", "r²SCAN+rVV10 single point of a reference in our DFT code, 2 runs (1 to 4 atoms): 4 to 6 s each on 8 vCPUs (AMD EPYC, Intel Xeon).", "G₀W₀ of the host in our DFT code (8 atoms): 101 s on 16 vCPUs (Intel Xeon).", "G₀W₀ of a doped supercell in our DFT code (48 atoms): 513 s on 16 vCPUs (Intel Xeon)."]}